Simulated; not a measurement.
{"formula": "SrAu2SnSe4", "space_group": "I222", "property": "band gap", "method": {"name": "HSE06, without phonons or spin–orbit coupling, but for the values that name the coupling", "program": "dft", "known_error": "In our tests on 150 semiconductors to which it gave 1 to 4 eV, HSE06 missed the measured gap by 0.3 eV on average, and was up to about 1 eV too narrow in ionic ones."}, "notes": ["The change that spin–orbit coupling makes to the gap is from HSE06 made self-consistent with it.", "Coordinates of k are in the reciprocal axes of the conventional cell."], "values": {"band_gap_eV": 1.31, "gap_type": "indirect", "valence_top_at": "zone-boundary point k = (0, 0, 1)", "conduction_bottom_at": "Γ", "least_direct_gap_eV": 1.43, "least_direct_gap_at": "zone-boundary point k = (0, 0, 1)", "band_gap_with_spin_orbit_eV": 1.28, "least_direct_gap_with_spin_orbit_eV": 1.4}, "structure": {"cell": {"a": 6.806, "b": 7.849, "c": 8.288}, "sites": [["Sr", "2a", 0, 0, 0], ["Au", "4h", 0.5, 0.3105, 0], ["Sn", "2d", 0, 0.5, 0], ["Se", "8k", 0.2136, 0.3077, 0.1776]], "relaxed_in": "r²SCAN+rVV10", "starting_structure": "a calculated one, made by putting other elements into a structure from the Materials Project or the Crystallography Open Database and relaxing it with the learned potential PET-OMat"}, "ground_state": {"method": "r²SCAN+rVV10", "program": "dft", "energy_above_hull_meV_per_atom": 54, "band_gap_eV": 0.9, "band_gap_with_spin_orbit_eV": 0.87, "magnetic_order": "none"}, "run_times": {"this_property": ["HSE06 single point with band energies, 2 runs (8 atoms, bands at 1 k-point): 23 s (3×3×3 k-mesh) and 46 s (4×4×4 k-mesh) on 16 vCPUs (Intel Xeon).", "HSE06+SOC single point with band energies (8 atoms, 3×3×3 k-mesh, bands at 1 k-point): 4.0 min on 16 vCPUs (Intel Xeon).", "Together these used 82 vCPU-minutes."]}}